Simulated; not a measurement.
{"formula": "BaReH9", "space_group": "P6_3/mmc", "property": "Bader charges", "method": {"name": "r²SCAN, with Bader's analysis of the density", "program": "our DFT code", "known_error": "In our tests on over 100 crystals, our DFT code's and VASP's mean charges of an element differed by 0.01 e in the median, and by about 0.3 e at most, in perchlorates, where our DFT code's match a calculation with all the electrons."}, "notes": ["A Bader charge is not an oxidation state: in a salt it's usually smaller, and in an alloy it also counts how the atoms share the space.", "Our own script averages the atoms' charges, and gives any maximum of the density on a bond between two like atoms of a non-metal or metalloid to those atoms.", "The values leave out spin–orbit coupling.", "The remaining notes are on the crystal's structure and ground state.", "The gap in r²SCAN is typically 20 to 30% too narrow, by our tests.", "With spin–orbit coupling a gap in r²SCAN is usually too narrow, so it needn't be nearer the real one than the gap without."], "values": {"mean_charges_e": {"Ba": 1.6, "Re": 1.28, "H": -0.32}, "mean_basin_volumes_Å3": {"Ba": 26.0, "Re": 13.5, "H": 8.2}}, "structure": {"cell": {"a": 5.202, "c": 9.664}, "sites": [["Ba", "2a", 0, 0, 0], ["Re", "2c", "1/3", "2/3", 0.25], ["H", "6h", 0.1493, 0.2986, 0.25], ["H", "12k", 0.4672, 0.9344, 0.1262]], "relaxed_in": "r²SCAN", "starting_structure": "a calculated one from the Materials Project"}, "ground_state": {"method": "r²SCAN", "program": "our DFT code", "energy_above_hull_meV_per_atom": 0, "magnetic_order": "none"}, "run_times": {"this_property": ["Our DFT code, r²SCAN single point with Bader charges (22 atoms, 196 k-points): 16 s on 4 vCPUs (AMD EPYC)."]}}